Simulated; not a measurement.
{"title": "Selective deposition: a molecule's loss from a full layer of triazole [1,2,4-triazole] on amorphous SiO₂ with 4.1 OH per nm², by H₂O [water]", "notation": "A star marks what is bound to the surface. Where an atom or a bond is called the face's, it may be the layer's.", "scope": "Only a few sorts of loss were searched, and “the by-product” is whatever leaves the layer. What leaves may be another tautomer than the inhibitor's.", "series": [{"series": "Selective deposition: a molecule's loss from a layer of triazole [1,2,4-triazole] on each surface, by H₂O [water]", "what_changes": "the surface"}, {"series": "Selective deposition: a molecule's loss from a layer of each inhibitor on amorphous SiO₂ with 4.1 OH per nm², by H₂O [water]", "what_changes": "the inhibitor"}, {"series": "Selective deposition: a molecule's loss from a layer of triazole [1,2,4-triazole] on amorphous SiO₂ with 4.1 OH per nm², by each co-reactant", "what_changes": "the co-reactant"}], "method": {"slab": "The slab was cut from a glass that the learned potential PET-MAD-S 1.6 quenched from the melt, and that r²SCAN+rVV10 relaxed to zero stress. Its lower part is held, and the cut bonds there are capped with H or OH. That potential chose which silanols to condense, and annealed the top, and r²SCAN+rVV10 then chose among several forms. It carries a layer of C₂H₂N₃ from triazole, held by N–Si bonds, in place of some of the face's OH (triazole + OH* → C₂H₂N₃* + H₂O), with 5 in the cell, or 3.4 per nm². Learned potentials proposed that packing, and it's full by our own criterion. For each sort of loss up to three molecules were tried, from the half that the potential finds better held (or the nearest pairs, for a disulfide), and the easiest is given. A weaker one may go sooner, and the last ones later. For this record DFT relaxed all but the 34 held atoms of the slab's 126 (Si₂₉C₁₀H₁₇N₁₅O₅₅), in a periodic cell of 12.05 by 12.04 Å at 91° (1.45 nm²) that is 30 Å high.", "dft": "Plane-wave PAW DFT, with a cutoff of 540 eV (around which the plane waves fade out), the Γ point alone, Gaussian smearing of 0.01 eV and a dipole correction. Each gas is one molecule in a box, at the same cutoff. Structures were converged on r²SCAN+rVV10's own forces, to 0.03 eV/Å unless a doubt says otherwise, by our optimiser, in which a learned potential only chooses the next point. Each energy is then a single point with a search for lower electronic states, magnetic ones included. The values in HSE06-D3(BJ), optB88-vdW, rev-vdW-DF2 and ωB97M-V are such single points on r²SCAN+rVV10's structures, and not those methods' own minima or saddles.", "search_for_poses": "The bound state is the lowest unreacted one that the searches for reactions met, so only places near the reacting sites were tried.", "search_for_reactions": "The sorts of reaction were chosen by rule, from the molecule's groups and the face's sites. Each was searched with the potential PET-MAD (PET-MAD-S 1.6, learned from r²SCAN without spin), with D3(BJ) added, from many docked starts at a few sites of each kind, by climbing from half-made bonds and by driving them. DFT followed the likeliest paths of the likeliest sorts, going by their tops and by how firmly their products are held. A product is its own path's, and a lower one may lie at another site. A saddle has a negative curvature in DFT, and was followed down on both sides. No barrier was searched for between the gas, the bound state and a path's own start. A lower path, or another reaction altogether, may exist.", "warnings": "The optimiser's points go through the program's interface for dynamics, which can warn of a trajectory's energy whenever the search jumps to an unrelated structure. A real change of electronic state at a given structure shows against its single point, and is then listed as a doubt.", "states": "All of these are r²SCAN+rVV10's, unless a key names another method. An atom's number is its place in the cell, and a bonded neighbour is any atom within about 1.3 times the sum of the covalent radii, which at a saddle can be a mere contact. Energies count from the surface before the step, with any arriving gas far away. An imaginary wavenumber is from DFT's curvature along a direction that the optimiser's model gave, so its size is a lower limit. A slab's gap and edges are those of the whole thin slab at its k-points, surface states and underside included, so they aren't the material's own. Where a molecule has no bound empty level, its LUMO is a state of its box. The dipole is the whole cell's, and is positive where its positive end is on top. Lists of vibrations hold the other atoms still, and so can give a smaller imaginary one. Positions are those of the molecule and the atoms that hold it, with the vacuum along +z."}, "known_errors": ["This method's transition states missed our check against measurements: r²SCAN+rVV10 put 18 of 19, mostly of small molecules on silicon and metals, lower against the gas than experiments do, and was off by 0.38 eV on average (76% of their mean size, or 3.7 decades in a rate at 250 °C), and rev-vdW-DF2 by 0.30 eV (59%). A second check judged r²SCAN+rVV10's mean errors by pass marks that we fixed beforehand. Its measurements are mostly of small molecules, and its desorptions mostly of weakly bound ones, near 200 K. The 55 free-energy barriers to desorption from metals were 22% off, mostly too high, which passes, but is no better than guessing one value for all (rev-vdW-DF2 was 30% off, mostly too low, and misses). Without Au and Ag r²SCAN+rVV10's error is 32%, which would miss. The 31 on bare oxides and graphite were 18% off, which passes (rev-vdW-DF2 was 29% off, and misses). The 20 prefactors of desorption were 1.5 decades off, mostly too high, which only just passes, but is no better than guessing one value for all. The 16 free-energy barriers to a first reaction on metals were 26% off, mostly too low, which misses (rev-vdW-DF2 was 26% off, mostly too low, and misses). The 14 free-energy barriers to a layer's decomposition on metals were 51% off, mostly too high, which misses, and is no better than guessing one value for all (rev-vdW-DF2 was 50% off, and misses). The worst was four times too high, in a perfect layer that left its fragments no free site, and 3 more layers gave no value. The 10 chances that a precursor reacts at a collision were 4.2 decades off, too high in 8, which misses, and is no better than guessing one value for all (rev-vdW-DF2 was 4.0 decades off, too high in 8, and misses). About half of those references are our estimates from the dose that saturates a face, whereas the calculation is for its best site. The 12 chances that H₂ or CH₄ reacts at a collision with a metal were 1.6 decades off, too high in 12, which passes (rev-vdW-DF2 was 1.0 decades off, too high in 10, and passes). The 43 full layers' densities were 27% off, which misses. On metals the outcome was right for 42 of 43 molecules that react on heating, and 18 of 27 that leave whole, which misses. Another 5 of its slowest cases hadn't ended. No rate was checked for a precursor of Mo, Ru or Hf, on a native oxide, or for any precursor on a layer.", "Outside the rates, energies are electronic ones, extrapolated to no smearing, with no zero-point, thermal or entropy terms and no spin–orbit coupling. They hold for this slab and coverage, and the slab's size wasn't varied for this case.", "The layer is one small, perfect patch, and its neighbours' rearranging adds noise to every energy. A molecule beside a gap, a step or an earlier loss may go much sooner. One that has made further bonds to the face or to its neighbours, which this layer leaves out, may go much later.", "These are calculated steps on ideal slabs, and no forecast of whether or where a film grows, even where the methods agree. A rule that we built on such steps called 22 of 50 published cases of selective deposition rightly (44%), where always saying “no selectivity” gets 25.", "The SiO₂ slab isn't in its lowest form. The values here count from the slab as it was prepared, unless they say otherwise."], "doubts": ["This is one patch of 1.5 nm² of one glass, whose sites differ from each other and from other patches'. It has strained small rings, and hollows about 5 Å deep.", "Some of these results are doubtful; see the notes after them."], "binding": {"value": {"quantity": "adsorption energy, which is negative where it binds. With its sign turned it's the barrier to desorption, if none lies in the way of adsorption", "eV": {"r²SCAN+rVV10": -0.69, "HSE06-D3(BJ)": -0.58, "optB88-vdW": -0.62, "rev-vdW-DF2": -0.62, "ωB97M-V": -0.58}, "agreement": "The slab's 5 methods with dispersion agree on the sign, and span 0.11 eV, or 16% of r²SCAN+rVV10's value."}, "held_by": "1 bond between its O and the face's Si and 3 hydrogen bonds between its H and the face's N", "shortest_distances_Å": {"its O to the face's Si": 1.93, "its H to the face's N": 1.73}, "its_most_stretched_bond": "O–H, by 5%", "states": {"the surface alone": {"bonded_neighbours_Å": {"Si79": "O70 1.60, O80 1.62, O68 1.64, N96 1.76", "N121": "C120 1.31, C122 1.36"}, "bader_charges_e": {"Si79": 3.32, "N121": -1.19}, "gap_eV": {"r²SCAN+rVV10": 4.92, "HSE06-D3(BJ)": 5.72}, "band_edges_from_the_vacuum_eV": {"r²SCAN+rVV10": {"highest_filled": -7.37, "lowest_empty": -2.45}, "HSE06-D3(BJ)": {"highest_filled": -7.92, "lowest_empty": -2.2}}, "dipole_e_Å": -0.98}, "the free molecule": {"bonded_neighbours_Å": {"O127": "H128 0.96, H129 0.96", "H129": "O127 0.96"}, "bader_charges_e": {"O127": -1.13, "H129": 0.57}, "homo_lumo_gap_eV": {"r²SCAN+rVV10": 7.22, "HSE06-D3(BJ)": 7.97}}, "the bound molecule": {"bonded_neighbours_Å": {"Si79": "O80 1.64, O70 1.65, O68 1.75, O127 1.93, N96 1.80", "N121": "C120 1.32, C122 1.36", "O127": "H128 0.98, H129 1.01, Si79 1.93", "H129": "O127 1.01"}, "bader_charges_e": {"Si79": 3.33, "N121": -1.23, "O127": -1.33, "H129": 0.65, "sum over the atoms from the gas": -0.04}, "gap_eV": {"r²SCAN+rVV10": 4.99, "HSE06-D3(BJ)": 5.86}, "dipole_e_Å": -0.68}}, "vibrations": {"method": "r²SCAN+rVV10, harmonic, with imaginary wavenumbers written as negative", "moving_atoms": "H2N2OSi", "zero_point_energy_less_the_reactants_eV": 0.12, "wavenumbers_per_cm": [3541, 2955, 1555, 1136, 1090, 1061, 964, 898, 870, 694, 614, 523, 471, 450, 421, 376, 288, 270]}, "positions_Å": "O68 11.85 6.10 13.67; O70 9.70 6.83 14.60; Si79 11.23 6.66 15.20; O80 12.21 7.95 15.42; N96 11.68 5.17 16.09; C120 8.01 9.47 15.16; N121 8.68 9.21 16.27; C122 8.25 10.18 17.12; O127 10.47 7.24 16.87; H128 10.19 6.48 17.42; H129 9.72 7.89 16.71"}, "reactions": [{"sort": "the group's replacement by the co-reactant", "equation": "C₂H₂N₃* + H₂O → triazole + OH*", "reacting_bonds": {"where_the_path's_search_began": "at a Si atom bonded to one N and three O, for the third molecule that was tried", "bonds_to_form": ["H128–N95", "O127–Si79"], "bonds_to_break": ["O127–H128", "N96–Si79"]}, "outcome": "One saddle was found on the path.", "values": [{"quantity": "barrier, from the bound molecule to the highest saddle", "eV": {"r²SCAN+rVV10": 0.3, "HSE06-D3(BJ)": 0.32, "optB88-vdW": 0.29, "rev-vdW-DF2": 0.26, "ωB97M-V": 0.39}, "agreement": "The slab's 5 methods with dispersion span 0.13 eV, or 43% of r²SCAN+rVV10's value."}, {"quantity": "energy of the highest saddle, from the reactants apart", "eV": {"r²SCAN+rVV10": -0.39, "HSE06-D3(BJ)": -0.26, "optB88-vdW": -0.33, "rev-vdW-DF2": -0.36, "ωB97M-V": -0.19}, "agreement": "The slab's 5 methods with dispersion agree on the sign, and span 0.20 eV, or 51% of r²SCAN+rVV10's value."}, {"quantity": "reaction energy with all the products on the surface, from the reactants apart", "eV": {"r²SCAN+rVV10": -1.03, "HSE06-D3(BJ)": -1.0, "optB88-vdW": -1.03, "rev-vdW-DF2": -0.96, "ωB97M-V": -0.98}, "agreement": "The slab's 5 methods with dispersion agree on the sign, and span 0.07 eV, or 7% of r²SCAN+rVV10's value."}, {"quantity": "reaction energy with the by-product in the gas, from the reactants apart", "eV": {"r²SCAN+rVV10": -0.37, "HSE06-D3(BJ)": -0.33, "optB88-vdW": -0.26, "rev-vdW-DF2": -0.38, "ωB97M-V": -0.27}, "agreement": "The slab's 5 methods with dispersion agree on the sign, and span 0.12 eV, or 32% of r²SCAN+rVV10's value."}, {"quantity": "desorption energy of the by-product, which includes the surface's relaxation afterwards, with no barrier searched for", "eV": {"r²SCAN+rVV10": 0.66, "HSE06-D3(BJ)": 0.67, "optB88-vdW": 0.77, "rev-vdW-DF2": 0.58, "ωB97M-V": 0.71}, "agreement": "The slab's 5 methods with dispersion agree on the sign, and span 0.19 eV, or 29% of r²SCAN+rVV10's value."}], "states": [{"state": "the path's start", "is": "a minimum", "energy_eV": -0.69, "lengths_Å": {"H128–N95": 1.9, "O127–Si79": 1.93, "O127–H128": 0.98, "N96–Si79": 1.8}, "bonded_neighbours_Å": {"Si79": "O80 1.64, O70 1.65, O68 1.75, O127 1.93, N96 1.80", "N95": "C94 1.32, N96 1.38", "N96": "C92 1.35, N95 1.38, Si79 1.80", "O127": "H128 0.98, H129 1.01, Si79 1.93", "H128": "O127 0.98"}, "bader_charges_e": {"Si79": 3.33, "N95": -0.79, "N96": -1.15, "O127": -1.33, "H128": 0.64, "sum over the atoms from the gas": -0.04}, "gap_eV": {"r²SCAN+rVV10": 4.99, "HSE06-D3(BJ)": 5.86}, "dipole_e_Å": -0.68}, {"state": "the saddle", "is": "a saddle", "energy_eV": -0.39, "lengths_Å": {"H128–N95": 1.2, "O127–Si79": 1.78, "O127–H128": 1.27, "N96–Si79": 1.87}, "angles_deg": {"O127–H128–N95": 136, "H128–O127–Si79": 105, "N96–Si79–O127": 82}, "imaginary_wavenumber_per_cm": 805, "bonded_neighbours_Å": {"Si79": "O80 1.65, O70 1.67, O68 1.77, O127 1.78, N96 1.87", "N95": "H128 1.20, C94 1.32, N96 1.36", "N96": "C92 1.34, N95 1.36, Si79 1.87", "O127": "H129 0.97, Si79 1.78", "H128": "N95 1.20"}, "bader_charges_e": {"Si79": 3.33, "N95": -0.86, "N96": -1.06, "O127": -1.4, "H128": 0.61}, "gap_eV": {"r²SCAN+rVV10": 5.04, "HSE06-D3(BJ)": 5.99}, "dipole_e_Å": -0.49}, {"state": "the path's end", "is": "a minimum", "energy_eV": -1.03, "lengths_Å": {"H128–N95": 1.01, "O127–Si79": 1.64, "O127–H128": 1.98, "N96–Si79": 3.6}, "bonded_neighbours_Å": {"Si79": "O70 1.62, O80 1.63, O127 1.64, O68 1.64", "N95": "H128 1.01, C94 1.34, N96 1.35", "N96": "C92 1.32, N95 1.35", "O127": "H129 0.96, Si79 1.64", "H128": "N95 1.01"}, "bader_charges_e": {"Si79": 3.34, "N95": -0.86, "N96": -0.72, "O127": -1.43, "H128": 0.5}, "gap_eV": {"r²SCAN+rVV10": 5.11, "HSE06-D3(BJ)": 5.87}, "dipole_e_Å": -0.51}, {"state": "the surface after the step", "is": "a minimum", "lengths_Å": {"O127–Si79": 1.62}, "bonded_neighbours_Å": {"Si79": "O70 1.62, O127 1.62, O80 1.64, O68 1.66", "O127": "H129 0.96, Si79 1.62"}, "bader_charges_e": {"Si79": 3.34, "O127": -1.44}, "gap_eV": {"r²SCAN+rVV10": 5.09, "HSE06-D3(BJ)": 5.84}, "band_edges_from_the_vacuum_eV": {"r²SCAN+rVV10": {"highest_filled": -7.27, "lowest_empty": -2.18}, "HSE06-D3(BJ)": {"highest_filled": -7.81, "lowest_empty": -1.97}}, "dipole_e_Å": -0.78}, {"state": "the leaving gas", "is": "a molecule of C₂H₃N₃", "lengths_Å": {"H128–N95": 1.01}, "bonded_neighbours_Å": {"N95": "H128 1.01, C94 1.34, N96 1.35", "N96": "C92 1.32, N95 1.35", "H128": "N95 1.01"}, "bader_charges_e": {"N95": -0.85, "N96": -0.7, "H128": 0.45}, "homo_lumo_gap_eV": {"r²SCAN+rVV10": 6.06, "HSE06-D3(BJ)": 6.96}}], "vibrations_at_its_top": {"method": "r²SCAN+rVV10, harmonic, with imaginary wavenumbers written as negative", "moving_atoms": "C2H4N3OSi", "zero_point_energy_less_the_reactants_eV": 0.02, "wavenumbers_per_cm": [3625, 3275, 3255, 2006, 1527, 1442, 1360, 1340, 1240, 1215, 1199, 1120, 1098, 1025, 980, 919, 902, 706, 683, 678, 659, 579, 569, 517, 409, 295, 268, 199, 176, 91, 88, 65, -800]}, "positions_Å": {"the saddle": "O68 11.84 6.07 13.65; O70 9.72 6.88 14.54; Si79 11.22 6.62 15.22; O80 12.23 7.89 15.46; C92 12.76 4.08 15.66; N93 12.99 3.25 16.68; C94 12.23 3.75 17.66; N95 11.57 4.82 17.29; N96 11.91 5.06 15.99; H97 13.21 3.99 14.68; H98 12.15 3.32 18.65; O127 10.51 6.81 16.83; H128 10.85 5.77 17.48; H129 9.69 7.34 16.87", "the surface after the step": "O68 11.70 6.12 13.37; O70 9.67 6.80 14.84; Si79 11.26 6.51 14.92; O80 12.11 7.82 15.41; O127 11.56 5.28 15.94; H129 12.27 5.40 16.57"}}], "rates": {"about": "Rates are by transition-state theory, from each named method's energies on r²SCAN+rVV10's structures, with a value for each temperature. The spread is the range of the methods' logarithms. rev-vdW-DF2 and optB88-vdW are close kin, so their agreement shows little. Gases are ideal, with their translation, rigid rotation, symmetry number and spin. Calculated vibrations are r²SCAN+rVV10's harmonic ones, of the whole molecule and of the surface's light atoms that it engages. A small imaginary one counts as real, and any under 50 cm⁻¹ is raised to that. Every site is taken to cover 0.2 nm², to match the calculated one, to ignore its neighbours and to trap each molecule that strikes it while it's empty. Desorption follows from that by detailed balance. “At once” marks a constant over kT/h, about 10¹³ s⁻¹, where this theory fails and no spread is given. A reaction's rate is how fast an unreacted site is converted for good, if that were its only reaction. A layer's group that leaves as a molecule counts as lost only once it's in the gas. The rate includes the wait for a molecule, so it can't exceed the collisions, and methods that all reach that limit may still differ on the barrier. Tunnelling, other conformers and a weakly bound molecule's free gliding are left out, so the spread isn't the whole error. These are single steps on an ideal face, and not rates of growth.", "celsius": [150, 250, 350, 450], "gas_pressure_Pa": 10, "log10_collisions_with_a_site_per_second": [4.8, 4.7, 4.7, 4.7], "the_whole_molecule": {"vibrations": "calculated", "entropy_of_adsorption_J_per_mol_K_at_250_C_and_1_bar": -165, "desorption": {"log10_prefactor_per_second_at_250_C": 17.1, "arrhenius_activation_energy_eV_at_250_C": {"r²SCAN+rVV10": 0.6, "rev-vdW-DF2": 0.53, "optB88-vdW": 0.52, "HSE06-D3(BJ)": 0.48, "ωB97M-V": 0.49}, "log10_rate_constant_per_second": {"r²SCAN+rVV10": [10.0, 11.4, 12.3, 12.9], "rev-vdW-DF2": [10.8, 12.0, 12.8, "at once"], "optB88-vdW": [10.9, 12.1, 12.9, "at once"], "HSE06-D3(BJ)": [11.4, 12.5, "at once", "at once"], "ωB97M-V": [11.3, 12.4, "at once", "at once"], "spread": [1.4, 1.1, null, null]}}, "log10_share_of_sites_taken_if_it_did_not_react": {"r²SCAN+rVV10": [-5.2, -6.6, -7.6, -8.2], "rev-vdW-DF2": [-6.0, -7.3, -8.1, -8.7], "optB88-vdW": [-6.1, -7.4, -8.2, -8.8], "HSE06-D3(BJ)": [-6.6, -7.7, -8.5, -9.1], "ωB97M-V": [-6.5, -7.7, -8.5, -9.0], "spread": [1.4, 1.1, 0.9, 0.9]}}, "reactions": [{"equation": "C₂H₂N₃* + H₂O → triazole + OH*", "vibrations": "calculated", "over_its_transition_state_from_the_bound_molecule": {"log10_prefactor_per_second_at_250_C": 13.2, "arrhenius_activation_energy_eV_at_250_C": {"r²SCAN+rVV10": 0.23, "rev-vdW-DF2": 0.19, "optB88-vdW": 0.21, "HSE06-D3(BJ)": 0.24, "ωB97M-V": 0.32}, "log10_rate_constant_per_second": {"r²SCAN+rVV10": [10.5, 11.0, 11.3, 11.6], "rev-vdW-DF2": [10.9, 11.3, 11.6, 11.8], "optB88-vdW": [10.6, 11.1, 11.4, 11.7], "HSE06-D3(BJ)": [10.3, 10.8, 11.2, 11.5], "ωB97M-V": [9.4, 10.1, 10.6, 11.0], "spread": [1.5, 1.2, 1.0, 0.8]}}, "log10_reverse_rate_constant_per_second": {"r²SCAN+rVV10": [5.0, 6.2, 7.1, 7.7], "rev-vdW-DF2": [5.4, 6.5, 7.3, 7.9], "optB88-vdW": [4.3, 5.6, 6.6, 7.2], "HSE06-D3(BJ)": [3.8, 5.3, 6.2, 7.0], "ωB97M-V": [3.2, 4.8, 5.9, 6.6], "spread": [2.2, 1.7, 1.4, 1.3]}, "desorption_of_its_by_product": {"log10_prefactor_per_second_at_250_C": 16.7, "arrhenius_activation_energy_eV_at_250_C": {"r²SCAN+rVV10": 0.54, "rev-vdW-DF2": 0.47, "optB88-vdW": 0.65, "HSE06-D3(BJ)": 0.55, "ωB97M-V": 0.59}, "log10_rate_constant_per_second": {"r²SCAN+rVV10": [10.2, 11.5, 12.3, 12.9], "rev-vdW-DF2": [11.1, 12.2, 12.9, "at once"], "optB88-vdW": [8.9, 10.4, 11.4, 12.1], "HSE06-D3(BJ)": [10.1, 11.4, 12.2, 12.8], "ωB97M-V": [9.6, 11.0, 11.9, 12.5], "spread": [2.2, 1.8, 1.5, null]}}, "log10_chance_that_a_colliding_molecule_reacts_before_it_leaves": {"r²SCAN+rVV10": [-0.1, -0.5, -1.0, -1.3], "rev-vdW-DF2": [-0.2, -0.8, -1.2, -1.6], "optB88-vdW": [-0.4, -1.0, -1.5, -1.8], "HSE06-D3(BJ)": [-1.1, -1.7, -2.0, -2.2], "ωB97M-V": [-1.9, -2.3, -2.6, -2.7], "spread": [1.8, 1.8, 1.6, 1.4]}, "log10_rate_per_site_per_second": {"r²SCAN+rVV10": [4.7, 4.2, 3.7, 3.3], "rev-vdW-DF2": [4.5, 4.0, 3.5, 3.1], "optB88-vdW": [4.3, 3.7, 3.2, 2.9], "HSE06-D3(BJ)": [3.7, 3.1, 2.7, 2.4], "ωB97M-V": [2.9, 2.4, 2.1, 1.9], "spread": [1.8, 1.8, 1.6, 1.4]}}]}, "notes_on_the_results": {"doubts": ["The layer is crowded, in that its weakest molecule gains 0.6 eV less than a lone one in r²SCAN+rVV10. Any one molecule's loss can relieve that, so a fast loss may only thin the layer."]}, "run_times": ["r²SCAN+rVV10 relaxation, with the learned potential PET-MAD choosing the steps, 5 runs (121 to 129 atoms): 61 to 135 s each on 16 vCPUs (AMD EPYC, Intel Xeon).", "r²SCAN+rVV10 single point, with a search for lower electronic states, 8 runs (121 to 129 atoms): 53 to 170 s each on 16 vCPUs (AMD EPYC, Intel Xeon).", "r²SCAN+rVV10 relaxation of a molecule in the DFT code, with the learned potential PET-MAD choosing the steps, 2 runs (3 to 8 atoms): 14 to 43 s each on 8 vCPUs (AMD EPYC, Intel Xeon).", "r²SCAN+rVV10 single point of a molecule in the DFT code, with a search for lower electronic states, 2 runs (3 to 8 atoms): 15 to 39 s each on 8 vCPUs (AMD EPYC, Intel Xeon).", "search for the step's paths with the learned potential PET-MAD and D3(BJ) (129 atoms): 6,478 s on 32 vCPUs (AMD EPYC).", "r²SCAN+rVV10 search for saddles and their ends in the DFT code, with the learned potential PET-MAD choosing the steps (129 atoms): 671 s on 16 vCPUs (AMD EPYC).", "anneals by molecular dynamics, and relaxations with a learned potential, and not DFT (121 atoms): 67 s on one shared H100.", "rev-vdW-DF2 single point of a molecule in the DFT code, with a search for lower electronic states, 2 runs (3 to 8 atoms): 9 to 21 s each on 8 vCPUs (AMD EPYC, Intel Xeon).", "optB88-vdW single point of a molecule in the DFT code, with a search for lower electronic states, 2 runs (3 to 8 atoms): 16 to 21 s each on 8 vCPUs (AMD EPYC, Intel Xeon).", "HSE06-D3(BJ) single point of a molecule in the DFT code, with a search for lower electronic states, 2 runs (3 to 8 atoms): 10 to 29 s each on 8 vCPUs (AMD EPYC, Intel Xeon).", "ωB97M-V single point of a molecule in the DFT code, with a search for lower electronic states, 2 runs (3 to 8 atoms): 44 to 128 s each on 8 vCPUs (AMD EPYC, Intel Xeon).", "rev-vdW-DF2 single point, with a search for lower electronic states (126 atoms): 48 s on 16 vCPUs (AMD EPYC).", "optB88-vdW single point, with a search for lower electronic states (126 atoms): 38 s on 16 vCPUs (AMD EPYC).", "HSE06-D3(BJ) single point, with a search for lower electronic states (126 atoms): 176 s on 16 vCPUs (AMD EPYC).", "ωB97M-V single point, with a search for lower electronic states (126 atoms): 1,028 s on 16 vCPUs (Intel Xeon).", "rev-vdW-DF2 single points on 4 structures in the DFT code, with a search for lower electronic states (129 atoms): 345 s on 16 vCPUs (AMD EPYC).", "optB88-vdW single points on 4 structures in the DFT code, with a search for lower electronic states (129 atoms): 411 s on 16 vCPUs (Intel Xeon).", "HSE06-D3(BJ) single points on 4 structures in the DFT code, with a search for lower electronic states (129 atoms): 1,418 s on 16 vCPUs (Intel Xeon).", "ωB97M-V single points on 4 structures in the DFT code, with a search for lower electronic states (129 atoms): 3,616 s on 16 vCPUs (AMD EPYC).", "r²SCAN+rVV10 force constants by finite differences in the DFT code, 7 runs (121 to 129 atoms): 275 to 3,092 s each on 16 vCPUs (AMD EPYC, Intel Xeon).", "r²SCAN+rVV10 force constants by finite differences in the DFT code, 2 runs (3 to 8 atoms): 57 to 212 s each on 8 vCPUs (AMD EPYC)."]}